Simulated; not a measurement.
{"formula": "Er5CoSb2", "space_group": "Pnma", "property": "Bader charges", "method": {"name": "r²SCAN+rVV10, with Bader's analysis of the density", "program": "our DFT code", "known_error": "In our tests on ten compounds of lanthanides with 4f in the core, our DFT code's charge on the lanthanide was 0.03 to 0.08 e higher than VASP's, and no other element's differed by more."}, "notes": ["Sites are numbered by element in the order of the structure's list, and are given only where an element's atoms differ by 0.05 e or more.", "A Bader charge is not an oxidation state: in a salt it's usually smaller, and in an alloy it also counts how the atoms share the space.", "Our own script averages the atoms' charges, and gives any maximum of the density on a bond between two like atoms of a non-metal or metalloid to those atoms.", "Electrons between the atoms, as in an electride, count as an atom's unless the density has a maximum there.", "The values leave out spin–orbit coupling.", "The remaining notes are on the crystal's structure and ground state.", "Er is calculated as trivalent, with its 4f electrons held in the core, so their moment and levels are left out. Its PAW file is pslibrary's, regenerated with an added f projector that was set by agreement with VASP."], "caution": "The crystal's structure or ground state is in some doubt; see the notes after the results.", "values": {"mean_charges_e": {"Er": 1.25, "Co": -2.42, "Sb": -1.92}, "charges_of_unlike_sites_e": {"Er1": 1.19, "Er2": 1.36, "Er3": 1.41, "Er4": 1.15}, "mean_basin_volumes_Å3": {"Er": 19.2, "Co": 28.9, "Sb": 37.6}}, "structure": {"cell": {"a": 11.968, "b": 8.624, "c": 7.75}, "sites": [["Er", "4c", 0.002, 0.25, 0.0495], ["Er", "4c", 0.1924, 0.25, 0.6244], ["Er", "4c", 0.2966, 0.25, 0.1564], ["Er", "8d", 0.0653, 0.5359, 0.3234], ["Co", "4c", 0.0097, 0.25, 0.4342], ["Sb", "8d", 0.1726, 0.0079, 0.932]], "relaxed_in": "r²SCAN+rVV10", "starting_structure": "a calculated one from the Materials Project"}, "ground_state": {"method": "r²SCAN+rVV10", "program": "our DFT code", "energy_above_hull_meV_per_atom": 0, "magnetic_order_without_4f_moments": "ferromagnetic", "kind_of_order_is_decided_in_this_method": false}, "notes_on_the_results": {"notes": ["The remaining notes are on the crystal's structure and ground state.", "The magnetic order is undecided, since the lowest states are too close to rank with confidence. DFT often gives a metal weak moments, outside its 4f shells, that the real one lacks, so this one's may not be real. In the real crystal, ordered 4f spins can induce such weak moments, and set their order."]}, "run_times": {"this_property": ["Our DFT code, r²SCAN+rVV10 single point with Bader charges, 2 runs (32 atoms, 120 k-points, spin-polarised): 5.0 to 7.0 min each on 16 vCPUs (AMD EPYC)."]}}